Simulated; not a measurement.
{"step": "Rh(C2H4)(acac)* → Rh(acac)* + C2H4*", "abbreviations": {"acac": "acetylacetonate, C5H7O2"}, "face": "Rh(211)", "about": "Part of a network of reactions for the thermal atomic layer deposition of Rh on itself. The slab was cut from the crystal at rev-vdW-DF2's lattice (a = 3.811 Å), and is 8.4 Å thick, with its lowest 50% of atoms held. It has (111) terraces three atoms wide, between (100) steps. In rev-vdW-DF2's tests of this slab with Cl, CO and an adatom, a finer k-mesh than the energies' moved an energy of adsorption by up to 0.02 eV (1.3%), a wider cell (where the site was the same) by 0.006 eV (0.4%), and more held layers by 0.03 eV (1.7%), where the percentages are of those energies' mean size. The clean slab has no moment in rev-vdW-DF2, but r²SCAN+rVV10 has a magnetic state that is 2 meV an atom lower, which isn't used.", "method": "Plane-wave PAW DFT in our DFT code. rev-vdW-DF2 made the structures and vibrations, from starts that learned potentials proposed, and r²SCAN+rVV10, optB88-vdW and RPBE are single points on those structures. optB88-vdW is close kin to rev-vdW-DF2, so their agreement shows little, and RPBE has no dispersion, so it binds large fragments too weakly. A star marks what is adsorbed. Each fragment is alone in its cell on a clean face, where a film that grows is crowded and rough. Energies are electronic, with no zero-point energy unless they say so. The slab is Rh120, with its lowest 60 atoms held, in a cell of 1.78 nm² by 25 Å, with a dipole correction. Its k-mesh is 2×2 shifted for structures and 2×2 shifted for energies, which are extrapolated from a Gaussian smearing of 0.2 eV. Each energy had a search for lower electronic states. rev-vdW-DF2's also tested for a magnet, and the other methods have spin only where it found one. Wavenumbers are with the slab held still, so by the reduced mass the stretch of a bond to one of its atoms is too low, by up to about half where that atom is much the lighter. Reactants and products are each at their lowest found, and apart, from runs that aren't among those timed here. Atoms count as bonded within 1.22 times the sum of their covalent radii plus 0.1 Å, and hollows of different stacking aren't told apart.", "search": "The learned potential PET-MAD began 32 scans, and refined the lowest, which it also tried at 24 other places. Another learned potential climbed from 32 copies of the lowest tops. DFT tried 2 of the lowest paths, and a lower one may exist. Moves between sites and conformers are taken to be faster than the step. One calculator jumped between all these structures, which is the likely cause of any warning on its trajectory's energy.", "known_errors": ["Against 15 barriers of small molecules on Ru, Rh, Ir and NiAl, derived from measurements (three are those of functionals that match molecular beams, one of them RPBE), the mean absolute error was 0.41 eV (46% of the mean size) in rev-vdW-DF2, 0.50 (55%) in r²SCAN+rVV10, 0.35 (39%) in optB88-vdW and 0.16 (18%) in RPBE. On average rev-vdW-DF2 put the 7 from the gas 0.56 eV (77%) too low, the 5 splittings on the surface 0.29 eV (31%) too low and the 3 recombinations 0.28 eV (22%) too high. In rev-vdW-DF2, 29 differences between them of over 0.2 eV (0.87 on average) were 58% off, and 86% had the right sign. So rev-vdW-DF2 missed our pass mark (0.2 eV and 25%, with differences under 50% off and 85% right in sign). RPBE met it. Trends between faces are barely tested. No measured case had a halogen, a precursor or a large ligand, or was on Mo or a silicide.", "In all 26 whole reactions that were checked against tabulated enthalpies (of metal halides, carbonyls and RuO₄), all four methods put the way from the gaseous precursor to the film too far uphill, by a mean 1.6 to 1.9 eV a molecule (47% to 57% of the mean size). Their spread doesn't show this error, and how it's shared among the steps is unknown.", "A random 162 steps were searched again on PET-MAD alone, about three times as hard and from another seed. In rev-vdW-DF2 its top was over 0.1 eV lower (about 14% of a typical barrier) in 24, and that much higher in 11. Only 10 of the lower ones were converged saddles that lead to the products, and those were at most 0.5 eV lower.", "As a test of the program alone, VASP made r²SCAN+rVV10 single points on the same structures for 1099 steps of smaller fragments without spin. Its barriers differed from our DFT code's by a mean 0.004 eV (0.6% of their mean size), and by at most 0.03."], "outcome": "The top is a saddle that was converged on DFT's forces, with a negative curvature along its mode. DFT relaxations from its two sides gave the structures before and after it. Those could stop at 0.05 eV/Å, so either may be a shelf and no true minimum.", "top_above_the_reactants_eV": {"rev-vdW-DF2": 0.36, "r²SCAN+rVV10": 0.37, "optB88-vdW": 0.42, "RPBE": 0.57, "range": "0.21 eV, 49% of their mean size (0.06 eV without RPBE)"}, "reaction_energy_eV": {"rev-vdW-DF2": -0.4, "r²SCAN+rVV10": -0.42, "optB88-vdW": -0.36, "RPBE": -0.6, "range": "0.24 eV, 54% of their mean size (0.06 eV without RPBE)", "signs": "agree"}, "rates": {"about": "By transition-state theory, at kT/h over the highest in free energy of the top and the two sides, with no tunnelling, diffusion or count of equivalent paths. Where two fragments meet, a constant is per site, and is to be multiplied by both coverages. The adsorbate's atoms vibrate harmonically on a rigid slab, with imaginary modes and those under 50 cm⁻¹ raised to that, which understates the entropy of what is loosely bound.", "°C": [200, 300, 400], "forward": {"rev-vdW-DF2_zero_point_change_to_the_top_eV": -0.07, "rev-vdW-DF2_prefactor_over_the_top_at_300_°C_per_s": "1.4e+12", "log10_rate_constant_per_s": {"rev-vdW-DF2": [9.0, 9.5, 9.9], "r²SCAN+rVV10": [8.9, 9.5, 9.9], "optB88-vdW": [8.4, 9.0, 9.5], "RPBE": [6.8, 7.8, 8.4], "range": [2.2, 1.7, 1.5], "range_without_RPBE": [0.6, 0.5, 0.4]}}, "backward": {"rev-vdW-DF2_zero_point_change_to_the_top_eV": -0.07, "rev-vdW-DF2_prefactor_over_the_top_at_300_°C_per_s": "9.1e+11", "log10_rate_constant_per_s": {"rev-vdW-DF2": [4.5, 5.8, 6.8], "r²SCAN+rVV10": [4.3, 5.6, 6.6], "optB88-vdW": [4.4, 5.7, 6.7], "RPBE": [0.2, 2.3, 3.7], "range": [4.3, 3.5, 3.1], "range_without_RPBE": [0.2, 0.2, 0.2]}}}, "in_rev-vdW-DF2": {"apart": {"Rh(C2H4)(acac)*": "Rh to 5 Rh; C to 1 Rh (×2); O to 2 Rh", "Rh(acac)*": "Rh to 5 Rh; C to 1 Rh (×2); O to 1 Rh", "C2H4*": "C to 2 Rh; C to 1 Rh"}, "along_the_path": {"before": {"eV_against_the_top_on_the_structures_mesh": -0.13, "parting_Rh1–C5_Å": 2.14, "bonded": "Rh to 5 Rh; C to 2 Rh (×2); H to 1 Rh; C to 1 Rh"}, "top": {"eV_against_the_top_on_the_structures_mesh": 0.0, "parting_Rh1–C5_Å": 2.43, "bonded": "Rh to 5 Rh; C to 2 Rh; H to 1 Rh; C to 1 Rh (×3)"}, "after": {"eV_against_the_top_on_the_structures_mesh": -0.16, "parting_Rh1–C5_Å": 2.94, "bonded": "Rh to 5 Rh; C to 2 Rh; H to 1 Rh; C to 1 Rh (×3); O to 1 Rh"}}, "at_the_top": {"bonds_to_the_slab_Å": {"Rh1–Rh(s)": [2.59, 2.63, 2.7, 2.73, 2.74], "C2–Rh(s)": [2.14, 2.29], "H4–Rh(s)": [1.89], "C5–Rh(s)": [2.31], "C12–Rh(s)": [2.17], "C14–Rh(s)": [2.2]}, "own_bonds_Å": {"C2–H4": 1.16, "Rh1–C5": 2.43, "C2–C5": 1.45, "C8–C12": 1.52, "Rh1–O13": 2.04, "C12–O13": 1.33, "C12–C14": 1.49, "C14–C16": 1.45, "C16–C17": 1.5, "Rh1–O21": 2.29, "C16–O21": 1.29}, "bader_charge_e": -0.34, "bader_charges_e": {"Rh1": 0.44, "C2": -0.19, "C5": -0.14, "C8": 0.02, "C12": 0.58, "O13": -1.01, "C14": -0.14, "C16": 0.75, "C17": 0.0, "O21": -1.07}, "work_function_eV": {"clean": 5.14, "with_it": 4.61}, "d_band_centre_of_the_bonded_atoms_when_clean_eV": -1.72, "largest_move_of_a_slab_atom_Å": 0.19, "wavenumbers_cm-1": "67i 60 81 93 117 127 143 147 152 162 175 196 206 217 247 281 298 307 369 404 413 466 534 554 620 632 744 794 847 856 881 935 949 968 982 988 1088 1098 1111 1152 1172 1230 1324 1333 1338 1350 1366 1389 1394 1405 1413 1422 2355 2850 2914 2927 2944 2982 2997 3026 3026 3034 3074", "structure_Å": "Rh1 0.00 0.00 0.86; C2 -1.19 -3.22 1.79; H3 -2.03 -3.13 2.49; H4 -0.79 -4.30 1.82; C5 -0.14 -2.22 1.84; H6 0.85 -2.55 1.52; H7 -0.17 -1.54 2.70; C8 -3.44 0.87 2.90; H9 -3.73 -0.18 2.77; H10 -3.28 1.06 3.98; H11 -4.25 1.52 2.54; C12 -2.14 1.16 2.17; O13 -1.13 0.37 2.52; C14 -1.83 2.59 1.87; H15 -2.44 3.30 2.45; C16 -0.45 2.99 1.72; C17 -0.04 4.35 2.19; H18 0.78 4.75 1.56; H19 -0.88 5.06 2.18; H20 0.35 4.26 3.22; O21 0.48 2.20 1.31; Rh(s) 0.43 -1.51 -1.39; Rh(s) -0.15 1.12 -1.47; Rh(s) 2.26 0.23 -0.67; Rh(s) -1.67 -1.98 0.12; Rh(s) -2.43 0.67 0.08; Rh(s) -1.25 -4.67 0.03; Rh(s) -2.84 3.31 0.06"}}, "notes": ["Whatever has over nine atoms other than H is in a wider cell than the rest. Each energy is taken against its own cell's clean slab."], "run_times": ["a search for a fragment's poses with the learned potential PET-MAD (141 atoms): 1,843 s on 16 vCPUs (Intel Xeon).", "a search for a step's saddles with the learned potential PET-MAD (141 atoms): 4,001 s on 16 vCPUs (Intel Xeon).", "rev-vdW-DF2 search for a saddle and its ends in our DFT code, with the learned potential PET-MAD choosing the steps, 3 runs (141 atoms): 954 to 2,507 s each on 16 vCPUs (AMD EPYC).", "rev-vdW-DF2 relaxation of a slab in our DFT code (120 atoms): 124 s on 16 vCPUs (AMD EPYC).", "rev-vdW-DF2 single point on a slab in our DFT code, with a search for lower electronic states, 3 runs (120 to 141 atoms): 351 to 1,050 s each on 16 vCPUs (Intel Xeon).", "r²SCAN+rVV10 single point on a slab in our DFT code, with a search for lower electronic states, 2 runs (120 to 141 atoms): 295 to 356 s each on 16 vCPUs (AMD EPYC).", "optB88-vdW single point on a slab in our DFT code, with a search for lower electronic states, 2 runs (120 to 141 atoms): 85 to 194 s each on 16 vCPUs (AMD EPYC).", "RPBE single point on a slab in our DFT code, with a search for lower electronic states, 2 runs (120 to 141 atoms): 73 to 174 s each on 16 vCPUs (AMD EPYC, Intel Xeon).", "searches for saddles and their ends with a learned potential, and not DFT (141 atoms): 75 s on one shared H100.", "rev-vdW-DF2 force constants of an adsorbate by finite differences in our DFT code, 4 runs (141 atoms): 1,767 to 2,920 s each on 16 vCPUs (AMD EPYC, Intel Xeon)."]}